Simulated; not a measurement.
{"formula": "Fe2CoInN", "space_group": "P4/mmm", "property": "relaxed structure and formation energy", "method": {"name": "r²SCAN", "program": "dft", "known_error": "On magnetic metals in our tests, it missed measured formation enthalpies by 0.08 eV per atom and volumes by 2% on average. Its competing phases and elements may have used any of our builds. Put on one zero, their energies agreed within 0.13 meV per atom in nine of ten, but about one magnetic run in fifty ended in another state."}, "notes": ["A learned potential took the relaxation's first steps, and DFT finished it. No distortion of lower symmetry was looked for, except any that an order of spins or orbitals brings, so the crystal may be unstable against one.", "The hull is built from a list of measured and predicted phases of these elements, in the same method. Most of those were relaxed by a learned potential and then loosely by DFT, which in a few left the potential's cell as it was.", "In our tests the cohesive energies of 22 transition metals missed by 0.4 eV per atom on average, and a compound carries its elements' errors in proportion.", "The states at the Fermi level are averaged over about 0.1 eV.", "Our list of phases has no other structure of this formula, so none was compared.", "r²SCAN can give a metal moments that are too large, or that the real one lacks, and can choose the wrong order."], "structure": {"cell": {"a": 3.852, "c": 3.922}, "sites": [["Fe", "2e", 0, 0.5, 0.5], ["Co", "1a", 0, 0, 0], ["In", "1c", 0.5, 0.5, 0], ["N", "1b", 0, 0, 0.5]], "relaxed_in": "r²SCAN", "before_relaxation": {"source": "a calculated one from the Alexandria database", "space_group": "P4/mmm", "cell": {"a": 3.863, "c": 3.921}, "sites": [["Fe", "2e", 0, 0.5, 0.5], ["Co", "1a", 0, 0, 0], ["In", "1c", 0.5, 0.5, 0], ["N", "1b", 0, 0, 0.5]]}}, "values": {"formation_energy_eV_per_atom": 0.013, "energy_above_hull_meV_per_atom": 161, "cohesive_energy_eV_per_atom": 4.24, "band_gap_eV": 0.0, "states_at_fermi_level_per_eV_per_atom": 0.44, "unenhanced_sommerfeld_coefficient_mJ_per_K2_per_mol_of_atoms": 1.05, "density_g_per_cm3": 8.54, "volume_Å3_per_atom": 11.64, "magnetic_order": "ferromagnetic", "kind_of_order_is_decided_in_this_method": true, "net_moment_μB_per_formula_unit": 5.5, "dimensions_of_bonding": 3, "is_polar": false, "nearest_neighbours_Å": {"Fe–N": 1.93, "Co–N": 1.96, "Co–In": 2.72}, "neighbours": {"Fe": "2 N at 1.93 Å (180° apart), 4 Fe at 2.72 Å, 4 Co at 2.75 Å and 4 In at 2.75 Å", "Co": "2 N at 1.96 Å (180° apart), 4 In at 2.72 Å and 8 Fe at 2.75 Å", "In": "4 Co at 2.72 Å and 8 Fe at 2.75 Å [cuboctahedron]", "N": "4 Fe at 1.93 Å and 2 Co at 1.96 Å [NFe₄Co₂ octahedron]"}, "shortest_distances_of_other_pairs_Å": {"Co–Co": 3.85, "In–In": 3.85}, "lowest_mixture_of_other_formulas": [{"formula": "Fe9Co7", "space_group": "Pm-3m", "share_of_atoms": 0.457, "formation_energy_eV_per_atom": -0.205, "structure_is_from": "the Materials Project"}, {"formula": "FeN", "space_group": "F-43m", "share_of_atoms": 0.286, "formation_energy_eV_per_atom": -0.15, "structure_is_from": "the Materials Project"}, {"formula": "In", "share_of_atoms": 0.143}, {"formula": "InN", "space_group": "P6_3mc", "share_of_atoms": 0.114, "formation_energy_eV_per_atom": -0.1, "structure_is_from": "the Materials Project"}], "energy_above_that_mixture_meV_per_atom": 161}, "notes_on_the_results": {"notes": ["The formation energy is relative to ferromagnetic bcc Fe, ferromagnetic fcc Co (lower in r²SCAN than its usual form), tetragonal In and N₂ molecules."]}, "run_times": {"relaxation_and_ground_state": ["The learned potential PET-OMat, first guess at the structure, which DFT may not use (5 atoms): 10 s on 4 vCPUs (AMD EPYC).", "r²SCAN single point, 23 runs: from 7 s (5 atoms, 686 k-points, light settings) to 41 s (10 atoms, 360 k-points, spin-polarised, light settings) on 4 vCPUs (AMD EPYC), summing to 5.9 min.", "r²SCAN single point, 4 runs (spin-polarised): from 8 s (10 atoms, 7×7×7 k-mesh, light settings) to 20 s (20 atoms, 256 k-points, light settings) on 16 vCPUs (AMD EPYC), summing to 53 s.", "r²SCAN relaxation (5 atoms, 640 k-points, spin-polarised, 5 steps): 18 s on 4 vCPUs (AMD EPYC).", "r²SCAN relaxation, 3 runs (10 atoms, 7×7×7 k-mesh, spin-polarised): from 16 s (4 steps) to 20 s (6 steps) on 16 vCPUs (AMD EPYC), summing to 56 s.", "r²SCAN single point with band energies (5 atoms, 1,458 k-points, bands at 333 k-points, spin-polarised): 12 s on 16 vCPUs (AMD EPYC).", "Together these used 58 vCPU-minutes."]}}